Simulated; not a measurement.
{"formula": "RaPb2O2Te", "space_group": "P2_1/m", "property": "refractive index and optical absorption", "method": {"name": "r²SCAN+rVV10 by independent particles, moved to HSE06's gap, without excitons, local fields, phonons or spin–orbit coupling", "program": "dft", "known_error": "In our tests on 54 crystals with direct gaps over 1.2 eV, it missed the refractive index measured below the gap by 3% on average, while Abbe numbers were about a quarter too high, and absorption near the edge was often only half the measured."}, "notes": ["If p, d or f levels of Pb and Te form a band edge, spin–orbit coupling mixes them, which can brighten a weak or forbidden transition, though not one that parity forbids, and can shrink the spread between polarisations.", "The onsets share the error of HSE06's gap. In our tests on 56 compounds of Tl, Pb or Bi, HSE06 without spin–orbit coupling missed the measured gap by 0.5 eV on average, and was usually too wide.", "Coordinates of k are in the reciprocal axes of the conventional cell.", "The remaining notes are on the crystal's structure and ground state.", "Nearly all the compounds of Ra from which the hull is built are copies of like elements' compounds, so a missing competing phase is likelier than usual.", "Without spin–orbit coupling, the gap in r²SCAN+rVV10 of a compound of Pb, Bi or Po can be far wider than the real one, as it is in PbTe and Bi₂Te₃.", "With spin–orbit coupling a gap in r²SCAN+rVV10 is usually too narrow, so it needn't be nearer the real one than the gap without."], "caution": "Some of these results are doubtful; see the notes after them.", "structure": {"cell": {"a": 7.271, "b": 6.204, "c": 7.47, "beta": 103.5}, "sites": [["Ra", "2e", 0.1795, 0.25, 0.4331], ["Pb", "2e", 0.0955, 0.25, 0.9104], ["Pb", "2e", 0.6457, 0.25, 0.193], ["O", "4f", 0.1289, 0.5033, 0.7155], ["Te", "2e", 0.6581, 0.25, 0.7771]], "relaxed_in": "r²SCAN+rVV10", "starting_structure": "a guess, made by putting other elements into another crystal's structure, with its cell estimated from like compounds, by learned potentials and a fit to DFT's volumes"}, "values": {"refractive_index_at_long_wavelengths": 2.62, "electronic_permittivity": 6.84, "refractive_index_at_589_nm": 2.96, "refractive_index_at_589_nm_by_polarisation": {"along b": 2.74, "perpendicular to the bc plane": 2.96, "along c": 3.16}, "birefringence_at_long_wavelengths": 0.212, "birefringence_at_589_nm": 0.418, "abbe_number": null, "onset_of_direct_absorption_at_1_per_μm_eV": 2.43, "onset_above_band_gap_eV": 0.27, "onset_of_direct_absorption_at_10_per_μm_eV": 2.69, "direct_absorption_at_589_nm_per_μm": 0, "efficiency_of_an_ideal_solar_cell_0.5_μm_thick_by_direct_absorption_percent": 12.4}, "ground_state": {"method": "r²SCAN+rVV10", "program": "dft", "energy_above_hull_meV_per_atom": 0, "magnetic_order": "none"}, "notes_on_the_results": {"notes": ["Every transition is moved up by 0.35 eV, which makes the least direct gap 2.36 eV, as in HSE06. The band gap in HSE06 is 2.16 eV, and without phonons nothing is absorbed between the two.", "The transition across r²SCAN+rVV10's least direct gap, at a point near k = (0.31, 0, −0.56), is weak: its Kane energy 2|p|²/m is 0.58 eV, as a mean over polarisations. The first transition at that point whose mean Kane energy is 1 eV or more lies 0.60 eV higher.", "Some polarisation reaches 1 per μm at 2.37 eV, and at 2.48 eV all of them do, a spread of 0.11 eV. The first polarisation lies at 50° from c and the last at 26° from a, 80° apart.", "Up to 9 eV, the mean ε₂, smoothed by 0.1 eV, has peaks of 10 at 3.9 eV and 7.5 at 5.8 eV.", "The mean index rises by 0.5217 from 656 to 486 nm, for an Abbe number of 3.8, which doesn't count, since the crystal absorbs at or near those wavelengths.", "Sunlight (AM1.5G) offers 11.3 mA/cm² above the band gap of 2.16 eV, of which a film 500 nm thick on a mirror, with no reflection at its front, absorbs 7.3 by direct transitions. With only the radiative loss of a perfect absorber with that gap, a film's efficiency would be 12.4%.", "Spin–orbit coupling, which is left out, narrows the least direct gap by 0.19 eV, and may move the onsets by as much."]}, "run_times": {"this_property": ["HSE06 single point with band energies (12 atoms, 36 k-points, bands at 9 k-points): 42 s on 32 vCPUs (Intel Xeon).", "r²SCAN+rVV10 single point with independent-particle optics, 2 runs (12 atoms, 54 k-points): 81 s (1 k-point for the optics, 33 empty bands) and 34 min (69 empty bands, k·p interpolation between the k-points) on 4 vCPUs (Intel Xeon).", "Together these used 2.7 vCPU-hours."]}}